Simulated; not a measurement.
{"property": "capture of carriers at a defect's level", "host": "silicon", "formula": "Si", "space_group": "Fd-3m", "defect": "Zn on a site of Si next to an interstitial Co", "symbol": "Zn_Si–Co_i", "level": "(+1/0)", "series": ["Capture at the levels of Zn_Si–Co_i in silicon", "Capture at the (+1/0) level of Zn_Si in silicon, alone and with a neighbouring defect", "Capture at the (+1/0) level of Co_i in silicon, alone and with a neighbouring defect"], "method": "Every value is calculated by DFT, and not measured, in our plane-wave PAW DFT code. Each is under its method's name: the screened hybrid HSE06; DD-r²SCAN, which is r²SCAN with a share of 1/ε∞ = 0.089 of unscreened exact exchange; the middle-range hybrid HISS; or plain r²SCAN, whose gap is too narrow. The cell has 216 sites, on r²SCAN's lattice, with a shifted 2×2×2 k-mesh and smooth cutoffs centred on 390 eV (HSE06 and HISS) and 510 eV (DD-r²SCAN and r²SCAN). Each charge's start came from a search of many sites, shapes and spins in r²SCAN and HSE06, on an earlier build. HSE06 relaxed those starts. To find two states that a downhill path joins, one charge's structure is then given the other charge and relaxed. Each method relaxed both states at those spins, and followed each along the line through the minima, with closed shells kept unpolarised. Lower electronic states were searched for at both minima's structures, and not at the other points. The points take a looser SCF tolerance than the default, which moved a test's energy by under 0.2 meV. Where the carrier leaves its orbital on the defect, the difference of the two curves is extended as a straight line. Levels have Kumagai and Oba's correction (Phys. Rev. B 89, 195205), and count from that method's own band edges. Cross-sections follow Alkauskas, Yan and Van de Walle (Phys. Rev. B 90, 075202), on each method's anharmonic curves. All take HSE06's electron–phonon coupling with the bands within 26 meV of the edge, uncorrected for the cell's charge, and a point charge's Sommerfeld factor at HSE06's harmonic mean mass. That analysis is by our own code. There is no spin–orbit coupling, dispersion term, vibrational entropy or narrowing of the gap by vibrations.", "lab_check": {"result": "This kind missed most of the marks that were set before it was compared with measurements. Only its levels passed. The figures are HSE06's, mostly for Si, Ge and GaN, and no gate oxide or silicon nitride was checked.", "levels": "Passed in HSE06 and DD-r²SCAN, and missed in the other two. 55 of 57 were found, and missed by 0.13 eV on average (10% of the gap), and by up to 0.67. DD-r²SCAN's missed by 0.13, HISS's by 0.18 and r²SCAN's by 0.28. Differences within a host missed by 0.14 eV, which is 90% of their mean size, though those over 0.2 eV had the right sign in 93% of pairs. The only three in oxides (Ga₂O₃ and ZnO) were all about 0.4 eV too shallow (34 to 71% of their depth). HSE06's gaps of GaN and AlN are 8% too narrow, and the other hybrids' 5 to 16% too wide. Oxides' gaps may be further off.", "relaxation_energies": "Missed. 20 were too large by 0.17 eV on average (53% of the measured mean), as an offset and not a factor, and the other hybrids' were larger still. In GaN about 0.07 eV of that comes from how the measured ones are defined. Changes within a host were good to 28%, and those over 0.1 eV had the right sign in 96% of pairs. Ten phonon energies were 37% too low, largely as they leave out the ions beyond the cell.", "light": "Missed. All 16 energies were too low, by 0.45 eV on average (17%; DD-r²SCAN's missed by 12% and HISS's by 11%) and by up to 1.3 in ZnO, though changes over 0.2 eV within a host all had the right sign. Ten widths in GaN were within 11% on average, but their order was unreliable.", "cross_sections": "Missed badly. 30 of 44 got a value. The 16 that release under three times their relaxation energy were off by a median factor of 10, and by up to 10⁵. The other 14 were off by a median factor of about 6,000, and by up to 10¹⁰ or more, nearly all too low, as were all 7 at attractive centres.", "barriers": "Missed. The cross-sections' own had a value for only 11, which missed by 0.02 eV on average, or as much as their size. Of the 16 classical barriers on the curves, 8 were under 0.1 eV, and the rest were 0.12 to 2.3 eV. So a high barrier or a small cross-section here doesn't show that the real capture is slow."}, "known_error": "A random sample, of 69 levels of 25 defects, was repeated in HSE06 in a cell about twice as large, at one k-point. In gaps over 2 eV the levels moved by 0.3% of the gap on average, the relaxation energies by 1.5% of their mean and the barriers by 5% of theirs. In narrower gaps those were 1.3%, 7% and 27%, the last mostly in a few cases. Cross-sections typically moved under twofold, but at worst by over 10⁵ (in Ge). By the later, fuller set of those repeats, about one in nine distances between the minima, and one in seven Huang–Rhys factors, moved by 10% or more. Searching 26 crossings in all coordinates changed their barriers by about 20% of their mean, and lowered 5 by over 0.1 eV. In a small cell, VASP's HSE06 repeated 172 sums of the two relaxation energies to 0.3% of their mean in the wider gaps, and to 0.5% in the narrower. In one more it ended in another electronic state, and was 55% higher. A barrier that rests on an extended curve is rough. Searching 61 defects again, with three times the random moves, found a lower state at 7 of their 183 stable charges (4%).", "definitions": "Q is the mass-weighted distance along the straight line from the higher charge's minimum (x = 0) to the lower's (x = 1). A charge's relaxation energy is its energy at the other's structure above its own minimum. Its phonon energy is from the cell's curvature along Q about that minimum, and its Huang–Rhys factor counts the phonons in its relaxation. A barrier on the curves is the least classical energy at which the two states meet, with the carrier at its band's edge. Tunnelling or a crossing off the line can make a real activation energy far lower, and a repulsive centre's field adds to it. Marcus's is (released − λ)²/4λ, for the mean relaxation energy λ, where the two are within twofold. A capture is inverted if it releases more than the final charge's relaxation energy. Light's energies are vertical ones, between the level and that band's edge. They're given where they lie in the gap and both charges keep the carrier on the defect, and don't show that it glows. A width is at half height, for a Gaussian. It takes one vibration along the line for all those in the cell, and so is narrower than they would give wherever soft and stiff ones both take part. A cross-section is for direct capture by many phonons alone, into one final structure, and is the coefficient over √(3kT/m), with the density-of-states mass. It leaves out capture through excited or hydrogen-like states, other vibrations, Auger capture and light, so a real one can be far larger. The carrier is taken to be in its band, though many oxides trap holes by themselves. A host's atom between the sites, with an empty site beside it, has sometimes just swung aside by about 1 Å, with its bonds whole. A small v is a vacancy.", "notes_with_values_in_HSE06_unless_they_name_another_method": ["Some of these results are doubtful; see the notes after them."], "band_gap_eV": {"HSE06": 1.14, "DD-r²SCAN": 1.15, "HISS": 1.42, "r²SCAN": 0.77}, "level_above_valence_band_eV": {"HSE06": 0.08, "DD-r²SCAN": 0.07, "HISS": 0.19, "r²SCAN": -0.04}, "distance_between_the_minima_u½Å": {"HSE06": 1.47, "DD-r²SCAN": 1.36, "HISS": 1.61, "r²SCAN": 1.04}, "longest_move_of_an_atom_Å": {"HSE06": 0.11, "DD-r²SCAN": 0.1, "HISS": 0.14, "r²SCAN": 0.06}, "states": [{"charge": 1, "net_spin_μB": 0, "structure_in_HSE06": "One Co lies between the sites, with 1 Zn at 2.41 Å and 9 Si at 2.51 to 2.85 Å. One Zn lies on a 4-fold site of Si, with 4 Si at 2.29 to 2.54 Å and 1 Co at 2.41 Å. Those two atoms are 2.41 Å apart.", "relaxation_is_a_rough_one_from_an_extended_curve_in": "DD-r²SCAN and r²SCAN", "relaxation_energy_eV": {"HSE06": 0.1, "DD-r²SCAN": 0.08, "HISS": 0.14, "r²SCAN": 0.03}, "phonon_energy_meV": {"HSE06": 20, "DD-r²SCAN": 19, "HISS": 21, "r²SCAN": 16}, "Huang_Rhys_factor": {"HSE06": 5.0, "DD-r²SCAN": 4.2, "HISS": 6.6, "r²SCAN": 2.0}}, {"charge": 0, "net_spin_μB": 1, "structure_in_HSE06": "One Co lies between the sites, with 1 Zn at 2.40 Å and 9 Si at 2.45 to 2.83 Å. One Zn lies on a 4-fold site of Si, with 4 Si at 2.29 to 2.61 Å and 1 Co at 2.40 Å. Those two atoms are 2.40 Å apart.", "relaxation_energy_eV": {"HSE06": 0.12, "DD-r²SCAN": 0.1, "HISS": 0.16, "r²SCAN": 0.04}, "phonon_energy_meV": {"HSE06": 22, "DD-r²SCAN": 22, "HISS": 23, "r²SCAN": 18}, "Huang_Rhys_factor": {"HSE06": 5.3, "DD-r²SCAN": 4.5, "HISS": 6.8, "r²SCAN": 1.9}}], "electron_capture": {"reaction": "Zn_Si–Co_i(+1) + e⁻ → Zn_Si–Co_i(0)", "centre": "attractive", "energy_released_eV": {"HSE06": 1.06, "DD-r²SCAN": 1.08, "HISS": 1.23, "r²SCAN": 0.81}, "barrier_rests_on_an_extended_curve_in": "HSE06, DD-r²SCAN, HISS and r²SCAN", "barrier_on_the_curves_eV": {"HSE06": "1.6 to over 2.5, by where the extension begins", "DD-r²SCAN": "2.1 to over 2.5, by where the extension begins", "HISS": 1.52, "r²SCAN": "over 2.5"}, "Marcus's_barrier_eV": {"HSE06": 2.13, "DD-r²SCAN": "over 2.5", "HISS": 2.01, "r²SCAN": "over 2.5"}, "emitted_light_eV": {"HSE06": 0.95, "DD-r²SCAN": 0.98, "HISS": 1.08}, "its_width_at_0_K_eV": {"HISS": 0.14}, "absorbed_light_that_frees_the_carrier_eV": {"HISS": 1.37}, "doubts_on_the_cross_section": "An attractive centre often captures much faster through its hydrogen-like states.", "direct_multiphonon_cross_section_at_300_K_cm²": {"HISS": "under 1e-24", "r²SCAN": "under 1e-24"}, "in_HSE06": {"coupling_eV_per_u½Å": 0.0023, "coupling_taken_at": "Zn_Si–Co_i(0)", "Sommerfeld_factor_at_300_K": 7.4}}, "hole_capture": {"reaction": "Zn_Si–Co_i(0) + h⁺ → Zn_Si–Co_i(+1)", "centre": "neutral", "energy_released_eV": {"HSE06": 0.08, "DD-r²SCAN": 0.07, "HISS": 0.19, "r²SCAN": -0.04}, "barrier_rests_on_an_extended_curve_in": "DD-r²SCAN, HISS and r²SCAN", "barrier_on_the_curves_eV": {"HSE06": 0.0, "DD-r²SCAN": 0.0, "HISS": 0.01, "r²SCAN": 0.04}, "Marcus's_barrier_eV": {"HSE06": 0.0, "DD-r²SCAN": 0.0, "HISS": 0.0, "r²SCAN": 0.04}, "emitted_light_eV": {"HISS": 0.05}, "absorbed_light_that_frees_the_carrier_eV": {"HSE06": 0.19, "DD-r²SCAN": 0.17, "HISS": 0.35}, "doubts_on_the_cross_section": "The coupling was taken at a minimum beyond the stretch over which the curves follow one orbital, so it may be another orbital's. The coupling is that of one of several orbitals of nearly the same energy, so the carrier's own may differ.", "direct_multiphonon_cross_section_at_300_K_cm²": {"HSE06": 2.3e-14, "DD-r²SCAN": 2.4e-14, "HISS": 3.3e-14, "r²SCAN": 6.1e-17}, "its_range_among_the_hybrids_in_decades": 0.2, "in_HSE06": {"coupling_eV_per_u½Å": 0.029, "coupling_taken_at": "Zn_Si–Co_i(+1)", "Sommerfeld_factor_at_300_K": 1.0, "coefficient_at_300_K_cm³_per_s": 3.5e-07, "cross_section_cm²": {"150 K": 4.2e-14, "450 K": 1.5e-14}, "its_activation_energy_near_300_K_eV": -0.02}}, "agreement_between_methods": {"the_level_lies": {"in the gap's lower half": "HSE06, DD-r²SCAN and HISS", "outside the gap": "r²SCAN"}, "the_lower_barrier_on_the_curves_is": {"the hole's": "HISS and r²SCAN"}, "the_electron's_capture_is": {"inverted": "HSE06, DD-r²SCAN, HISS and r²SCAN"}, "the_hole's_capture_is": {"not inverted": "HSE06, DD-r²SCAN and r²SCAN", "inverted": "HISS"}, "range_of_λ_among_the_hybrids_as_percent_of_its_mean": 51}, "atoms_in_HSE06": {"orbital_that_takes_the_carrier": "By Löwdin's projections at x = 0.5 and one k-point, which can make like atoms differ, it has 21% on Si5 (mostly p) and 19% on Si6 (mostly p), and 14% on the half of the atoms that is furthest from the defect.", "bonds_and_near_distances_that_change_most_Å_from_+1_to_0": ["Si5–Zn1 2.544 → 2.433", "Si6–Zn1 2.544 → 2.437", "Si7–Zn1 2.544 → 2.607", "Si3–Co1 2.513 → 2.450", "Si8–Co1 2.852 → 2.811", "Si9–Co1 2.852 → 2.812"], "columns": "atom | place at x = 0, in Å from the defect's middle | move to x = 1, in Å | moments at x = 0 and 1, in μB", "nearest_atoms": ["Zn1 | -0.69 -0.69 0.69 | -0.03 0.11 0.02 | -0.17 -0.07", "Co1 | 0.69 0.69 -0.69 | 0.03 -0.02 -0.03 | 1.58 1.66", "Si1 | -2.02 -2.02 2.02 | 0.02 0.01 -0.02 | -0.01 -0.01", "Si2 | 2.23 2.23 0.58 | -0.01 -0.02 0.04 | 0.00 0.01", "Si3 | 2.23 -0.58 -2.23 | -0.01 0.00 0.01 | 0.00 -0.01", "Si4 | -0.58 2.23 -2.23 | -0.04 -0.02 0.01 | 0.00 0.01", "Si5 | -1.92 0.88 -0.88 | 0.00 -0.08 0.00 | -0.18 -0.03", "Si6 | 0.88 0.88 1.92 | 0.00 -0.08 0.00 | -0.18 -0.04", "Si7 | 0.88 -1.92 -0.88 | -0.01 0.00 0.02 | -0.18 -0.21", "Si8 | 3.54 0.80 -0.80 | -0.01 0.01 0.01 | 0.00 0.00", "Si9 | 0.80 0.80 -3.54 | -0.01 0.01 0.01 | 0.00 0.00", "Si10 | 0.80 3.54 -0.80 | -0.01 -0.04 0.01 | 0.00 0.00"]}, "curves_in_HSE06": {"columns": "x | Q in u½Å | the cell's energy in eV above its own minimum, of Zn_Si–Co_i(+1) | of Zn_Si–Co_i(0). Brackets mark a point that the curve leaves out, as one charge's electrons are changing their state there or before it, and a dash one that wasn't obtained.", "points": ["-5.28 | -7.74 | 2.589 | –", "-3.82 | -5.60 | 1.390 | –", "-2.46 | -3.60 | 0.590 | –", "-1.17 | -1.72 | 0.138 | (0.261)", "0.00 | 0.00 | 0.000 | (0.116)", "0.25 | 0.37 | 0.006 | 0.068", "0.50 | 0.73 | 0.025 | 0.030", "0.75 | 1.10 | 0.056 | 0.008", "1.00 | 1.47 | 0.099 | 0.000", "2.07 | 3.03 | (0.350) | 0.148", "3.14 | 4.61 | – | 0.609", "4.22 | 6.19 | – | 1.397", "5.39 | 7.91 | – | 2.578"]}, "host_crystal": {"primitive_cell_Å": ["0.0000 2.7221 -2.7221", "-2.7221 -2.7221 0.0000", "0.0000 2.7221 2.7221"], "supercell_matrix": [[-3, -6, -3], [-3, 0, 3], [-3, 0, -3]], "nearest_image_Å": 16.3, "means_over_directions_in_HSE06": {"optical_permittivity": 11.22, "static_permittivity": 11.2}, "masses_of_one_band_and_valley_in_HSE06": {"electron": {"density_of_states": 0.32, "harmonic_mean": 0.26}, "hole": {"density_of_states": 0.57, "harmonic_mean": 0.22}}}, "notes_on_the_results": {"notes_with_values_in_HSE06_unless_they_name_another_method": ["In r²SCAN the search's lowest Zn_Si–Co_i(+1) had a net spin of 2 μB, but that method's values here are at HSE06's spin.", "Zn_Si–Co_i(+1) has opposed moments, and may be a broken-symmetry stand-in for its true spin state.", "In the search for starts Zn_Si–Co_i(0) had another spin within 0.1 eV, so its spin is undecided.", "In HSE06 and DD-r²SCAN the range of the electron's barrier includes an extension from a point at which two orbitals seem to mix, which tends to be too high.", "In HSE06 and DD-r²SCAN the carrier changes its orbital on the defect between the minima. The curves keep to one orbital, so barriers beyond that change are less sure.", "In r²SCAN the level lies outside the gap, so one of the two charges would give up its carrier to a band.", "In r²SCAN the curves leave out one or more points at or between the minima, from where the energy or slope breaks from their trend, so barriers beyond that are less sure."]}, "run_times": ["HSE06 relaxation and search for lower electronic states in our DFT code, 3 runs (217 atoms): 69 to 213 s each on one H100.", "HSE06 in our DFT code: both charges' relaxations, the points of both curves, and the searches for lower electronic states (217 atoms): 603 s on one H100.", "HSE06 relaxation of the perfect supercell, and band edges in the primitive cell, in our DFT code (216 atoms): 16 s on one H200.", "HSE06 electron–phonon couplings with the band edges in our DFT code (217 atoms): 549 s on one H100.", "DD-r²SCAN in our DFT code: both charges' relaxations, the points of both curves, and the searches for lower electronic states (217 atoms): 1,132 s on one H100.", "DD-r²SCAN relaxation of the perfect supercell, and band edges in the primitive cell, in our DFT code (216 atoms): 21 s on one H200.", "HISS in our DFT code: both charges' relaxations, the points of both curves, and the searches for lower electronic states (217 atoms): 888 s on one H100.", "HISS relaxation of the perfect supercell, and band edges in the primitive cell, in our DFT code (216 atoms): 29 s on one H200.", "r²SCAN in our DFT code: both charges' relaxations, the points of both curves, and the searches for lower electronic states (217 atoms): 5,633 s on 32 vCPUs (Intel Xeon 6975P-C).", "r²SCAN relaxation of the perfect supercell, and band edges in the primitive cell, in our DFT code (216 atoms): 48 s on 32 vCPUs (AMD EPYC)."]}